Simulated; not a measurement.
{"formula": "Mo9O26", "space_group": "P2/c", "property": "surface energy and work function", "of": {"face": "(1 0 0)", "terminations": ["MoO2, with O at 0.87 Å and MoO2 at 1.64 Å beneath it as cut", "O, with MoO2 at 0.78 Å beneath it as cut"]}, "method": {"name": "r²SCAN on a slab", "program": "dft", "known_error": "In our r²SCAN tests, work functions were 0.2 eV too low on average and up to 0.7 (37 faces of 16 crystals), and five elements' mean surface energies within 21% of measurement; compounds' are untested."}, "notes": ["The surface stress is rough: in our test on one face of a metal, it went from 0.8 to 1.9 N/m with the mesh and the thickness.", "The cut breaks 8.7 Mo–O (1.88 to 1.92 Å) bonds per nm², for the two new faces together.", "The slab's two sides differ, so its energy and stress are their means, and any pair of numbers is in the order of the terminations.", "The slab's atoms weren't shaken in DFT, so any distortion that orders the orbitals at the face may have been missed. In our tests with a U on six faces whose ions have a choice of orbitals, shaking lowered two surface energies, by 12 and 23%.", "The slab is bare and stoichiometric. A learned potential (PET-OMat) chose its cut and starting positions, from which r²SCAN relaxed it, with its middle held. A reconstruction may have been missed, and no other thickness was tried."], "caution": "Some of these results are doubtful; see the notes after them.", "values": {"mean_surface_energy_J_per_m2": 1.05, "work_function_eV": null, "mean_tensile_surface_stress_averaged_over_directions_N_per_m": 0.0, "outer_atoms_move_out_from_slab_middle_A": [{"Mo": -0.15, "O": {"least": -0.05, "greatest": 0.21}}, {"O": 0.48}]}, "structure": {"cell": {"a": 14.589, "b": 4.078, "c": 16.906, "beta": 95.33}, "sites": [["Mo", "2e", 0, 0.0809, 0.25], ["Mo", "4g", 0.1113, 0.0837, 0.9559], ["Mo", "4g", 0.2213, 0.0887, 0.6621], ["Mo", "4g", 0.3348, 0.0895, 0.3676], ["Mo", "4g", 0.4528, 0.0937, 0.5823], ["O", "2a", 0, 0, 0], ["O", "2e", 0, 0.4966, 0.25], ["O", "4g", 0.0598, -0.0033, 0.3537], ["O", "4g", 0.1138, 0.0122, 0.7062], ["O", "4g", 0.1144, 0.5, 0.9574], ["O", "4g", 0.1722, 0.0078, 0.561], ["O", "4g", 0.2276, 0.4946, 0.1642], ["O", "4g", 0.2333, 0.004, 0.4183], ["O", "4g", 0.2867, 0.0129, 0.2675], ["O", "4g", 0.3391, 0.493, 0.8712], ["O", "4g", 0.3468, 0.012, 0.6229], ["O", "4g", 0.4206, 0.002, 0.4705], ["O", "4g", 0.454, 0.4882, 0.0782], ["O", "4g", 0.4602, 0.011, 0.8351]], "relaxed_in": "r²SCAN", "starting_structure": "a calculated one from the Materials Project", "slab": {"atoms": 70, "thickness_A": 14.5, "surface_cell": {"a": 4.08, "b": 16.91, "gamma": 90.0}}}, "ground_state": {"method": "r²SCAN", "program": "dft", "energy_above_hull_meV_per_atom": 0, "magnetic_order": "none"}, "notes_on_the_results": {"notes": ["The crystal has next to no gap, but the slab has one of 0.31 eV, and its Fermi level is taken at the middle of that. So its levels are unreliable, and aren't given as values.", "Relaxing moves O atoms by up to 1.3 Å, so the values are of a face that has rearranged, and may no longer end as it was cut.", "In r²SCAN+U (U = 2.7 eV on Mo) the crystal has a gap of 0.32 eV. Here it's relaxed and cut without the U, which our slabs keep only for closed shells, or for magnets with a clear gap. The slab's d or f electrons may still have settled in other orbitals than the crystal's, which isn't checked directly.", "Another cut of this face gives 1.03 J/m², as the mean of its two sides.", "The remaining notes are on the crystal's structure and ground state.", "The ground state's bands, in r²SCAN, touch or overlap only slightly, and that functional can close a real gap."]}, "run_times": {"this_property": ["The learned potential PET-OMat, first guess at the structure, which DFT may not use (70 atoms): 16 s on 4 vCPUs (AMD EPYC).", "The learned potential PET-OMat, screening and relaxations of candidate slabs, 4 runs: from 3.1 min (at most 112 atoms, 1 face) to 13 min (at most 200 atoms, 5 faces) on 16 vCPUs (AMD EPYC), summing to 24 min.", "r²SCAN relaxation in a fixed cell, 2 runs (cell with vacuum): 8 s (70 atoms, 27 k-points, 9 steps) and 31 s (140 atoms, 18 k-points, 13 steps) on one H100 GPU.", "r²SCAN relaxation in a fixed cell (70 atoms, 27 k-points, cell with vacuum, 12 steps): 5.1 min on 16 vCPUs (AMD EPYC).", "r²SCAN single point, 5 runs: from 2.2 min (70 atoms, 280 k-points) to 7.2 min (140 atoms, 28 k-points, cell with vacuum) on 16 vCPUs, summing to 21 min.", "r²SCAN single point (70 atoms, 280 k-points): 6 s on one H100 GPU.", "r²SCAN single point with band energies, 4 runs (70 atoms, 56 k-points, cell with vacuum): from 3.0 min (bands at 21 k-points) to 3.9 min (bands at 26 k-points) on 16 vCPUs (AMD EPYC), summing to 14 min.", "r²SCAN relaxation in a fixed cell, 2 runs (70 atoms, 27 k-points, cell with vacuum): 2.6 min (8 steps) and 3.2 min (9 steps) on 16 vCPUs (AMD EPYC).", "r²SCAN single point, 2 runs (70 atoms, 56 k-points, cell with vacuum): 2.3 to 3.4 min each on 16 vCPUs (AMD EPYC).", "Together these used 20 vCPU-hours and 44 s of an H100.", "These runs were for 5 cuts of its faces together."]}}